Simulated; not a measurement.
{"formula": "LaMg4Pd2", "space_group": "P4_2/mnm", "property": "Bader charges", "method": {"name": "r²SCAN, with Bader's analysis of the density", "program": "our DFT code", "known_error": "In our tests on over 100 crystals, our DFT code's and VASP's mean charges of an element differed by 0.01 e in the median, and by about 0.3 e at most, in perchlorates, where our DFT code's match a calculation with all the electrons."}, "notes": ["A Bader charge is not an oxidation state: in a salt it's usually smaller, and in an alloy it also counts how the atoms share the space.", "Our own script averages the atoms' charges, and gives any maximum of the density on a bond between two like atoms of a non-metal or metalloid to those atoms.", "Electrons between the atoms, as in an electride, count as an atom's unless the density has a maximum there."], "structure": {"cell": {"a": 8.128, "c": 4.525}, "sites": [["La", "2a", 0, 0, 0], ["Mg", "8i", 0.1628, 0.5852, 0], ["Pd", "4f", 0.2628, 0.2628, 0]], "relaxed_in": "r²SCAN", "starting_structure": "a calculated one from the Alexandria database"}, "values": {"mean_charges_e": {"La": 1.43, "Mg": 1.35, "Pd": -3.41}, "mean_basin_volumes_Å3": {"La": 25.2, "Mg": 8.2, "Pd": 45.7}}, "ground_state": {"method": "r²SCAN", "program": "our DFT code", "energy_above_hull_meV_per_atom": 7, "magnetic_order": "none"}, "run_times": {"this_property": ["Our DFT code, r²SCAN single point with Bader charges (14 atoms, 300 k-points): 31 s on 4 vCPUs (AMD EPYC)."]}}